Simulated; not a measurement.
{"material": "amorphous Si₉₁N₉ at 2.327 g/cm³", "family": "covalent amorphous films", "design": {"base": "Si", "second": "N", "second_percent": 9, "third": null, "third_percent": 0, "fourth": null, "fourth_percent": 0, "packing": 97}, "nominal_atomic_percent": {"N": 9.0, "Si": 91.0}, "method": "One cell of this glass, which learned potentials quenched from the melt and DFT then relaxed. One cell's values scatter about the glass's. Springs hindered gas molecules from forming while it was hot, and where there is Si they also hinder any O from bonding to C or H. The density is an input. So fast a quench leaves far more dangling bonds than a real film has, and the composition may really crystallise or unmix. VASP then calculated the cells in r²SCAN+rVV10 at one k-point, without spin. A cell counts as relaxed if no force is over 0.15 eV/Å. A learned potential proposes how the ions follow a strain or a field, and directions in which it slides are pinned. That can leave one cell's modulus a fifth too high. The moduli are Voigt's averages, an upper bound. Neighbours are counted within 0.4 Å of the sum of their covalent radii but not across four-membered rings, and their means are over the atoms other than hydrogen. The mean bond length averages each kind of bond's median, and leaves out bonds to hydrogen. The formation energy is from the elements' crystals and molecules, whose runs had their own cutoff and k-meshes, with no correction. The electrons' responses are plain r²SCAN's. The spectrum is of independent electrons on a finer mesh, with the empty bands raised by HSE06's shift. The index is at 633 nm, from ε∞ in a finite field, with that spectrum's dispersion. A defect's absorption can pull a cell's index below √ε∞.", "check_against_measurements": {"summary": "Against measurements on deposited films, at their measured densities, this method's mean error, and its root-mean-square error in a change, were: Young's modulus 15% high and 31% (9 cases, and 4 with no value); index 31% high and 76% (10 cases, and 7 with no value); dielectric constant κ 4% low and 23% (13 cases, and 1 with no value). Over amorphous materials of all sorts, they were 1% high and 2% for 50 bond lengths, and 1% high and 13% for 53 coordination numbers. The index did no better than predicting no change. No formation energy or thermal conductivity was compared.", "properties": {"Young's modulus": {"bar": "missed, with an error in a change of 31%, against a bar of 22% and 143% for predicting no change", "least_change_taken_as_resolved": "37%"}, "dielectric constant κ": {"bar": "missed, with an error in a change of 23%, against a bar of 15% and 40% for predicting no change", "least_change_taken_as_resolved": "27%"}, "mean bond length": {"bar": "missed, with an error in a change of 2.7% among films, against a bar of 2% and 22% for predicting no change", "least_change_taken_as_resolved": "4%"}, "mean coordination number": {"bar": "missed, with an error in a change of 13% (15% among films), against a bar of 10% and 69% for predicting no change", "least_change_taken_as_resolved": "17%"}}, "failed": {"refractive index": "an error in a change of 76%, against a bar of 3.5% and 18% for predicting no change"}}, "atoms_in_the_cell": {"N": 10, "Si": 94}, "density_g_per_cm3": 2.327, "youngs_modulus_gpa": 119.888, "mean_coordination": 3.865, "mean_bond_length_angstrom": 2.279, "formation_energy_ev_per_atom": 0.091, "pressure_gpa": -1.446, "bulk_modulus_gpa": 75.53, "shear_modulus_gpa": 48.52, "hse06_gap_between_levels_at_gamma_ev": 0.121, "failures": ["It gave no response to a field. Its gap in r²SCAN is under 0.25 eV, which is too narrow for a finite field."], "structure_from_the_learned_potential": {"cubic_cell_side_angstrom": 12.565, "positions_angstrom": {"N": [[12.38, 4.47, 7.432], [6.349, 0.177, 6.247], [10.057, 2.838, 7.454], [6.716, 10.181, 11.72], [2.452, 3.702, 1.39], [9.105, 7.436, 4.514], [2.445, 12.544, 6.822], [7.712, 0.259, 12.08], [1.738, 2.669, 6.528], [1.341, 3.049, 9.393]], "Si": [[11.007, 0.153, 1.124], [7.207, 6.151, 1.985], [4.643, 3.911, 3.205], [8.701, 0.258, 3.553], [8.064, 2.158, 2.23], [1.269, 3.368, 4.91], [6.101, 9.019, 0.291], [6.155, 10.36, 10.05], [7.825, 4.269, 3.247], [10.624, 1.614, 10.268], [4.023, 5.782, 12.074], [8.806, 2.781, 6.258], [1.578, 6.041, 11.446], [2.379, 4.418, 3.045], [9.275, 11.183, 1.645], [8.288, 0.982, 10.579], [0.483, 9.79, 12.193], [10.294, 6.458, 5.358], [12.054, 9.872, 3.444], [9.066, 11.376, 7.198], [9.906, 7.965, 11.111], [5.251, 2.292, 12.012], [10.395, 8.089, 8.868], [10.371, 9.13, 2.03], [2.604, 9.525, 11.107], [6.246, 4.355, 8.812], [8.108, 11.133, 12.209], [2.193, 1.296, 3.727], [8.082, 0.495, 5.886], [3.042, 1.605, 7.075], [4.082, 4.716, 9.56], [2.645, 11.169, 7.883], [1.97, 12.503, 1.832], [6.026, 11.03, 5.864], [3.6, 10.905, 2.228], [4.141, 3.887, 0.862], [6.551, 3.384, 6.689], [11.523, 8.097, 0.243], [9.833, 2.813, 0.802], [7.483, 6.343, 8.983], [3.616, 0.959, 10.901], [7.616, 9.584, 6.888], [10.717, 4.383, 8.023], [3.814, 9.263, 0.546], [9.769, 4.218, 4.575], [4.523, 1.625, 3.752], [0.103, 6.135, 0.838], [5.247, 1.547, 6.025], [5.427, 7.383, 3.04], [2.772, 10.072, 4.377], [12.067, 11.792, 4.844], [10.902, 3.941, 10.345], [0.707, 3.97, 10.771], [6.369, 8.429, 8.576], [9.612, 10.271, 10.533], [1.158, 3.059, 0.392], [9.403, 6.382, 7.599], [1.094, 8.365, 4.165], [2.909, 6.252, 8.112], [11.818, 3.874, 1.516], [5.77, 6.893, 5.297], [1.827, 12.122, 5.204], [11.07, 0.844, 3.444], [6.658, 1.008, 0.711], [11.193, 1.571, 7.986], [8.057, 11.611, 9.269], [8.946, 4.173, 11.637], [11.703, 3.127, 3.8], [4.566, 7.724, 7.151], [1.785, 7.66, 9.708], [6.298, 6.698, 12.422], [12.563, 8.397, 8.204], [3.963, 9.858, 6.362], [5.397, 12.453, 2.393], [1.613, 6.632, 2.6], [7.083, 3.02, 10.585], [12.504, 7.395, 5.992], [1.718, 0.913, 12.307], [3.031, 2.57, 9.283], [6.809, 11.17, 3.646], [1.011, 5.41, 6.519], [11.891, 10.927, 10.537], [3.592, 7.201, 1.537], [8.698, 7.774, 2.849], [12.082, 0.412, 11.588], [11.323, 11.921, 7.056], [0.57, 2.94, 7.834], [6.115, 4.675, 4.823], [8.219, 6.361, 11.187], [3.846, 11.281, 9.979], [6.858, 9.167, 2.519], [7.943, 7.591, 5.789], [0.306, 10.699, 8.383], [0.179, 11.1, 1.584]]}}, "structure_relaxed_by_dft": {"cubic_cell_side_angstrom": 12.565, "positions_angstrom": {"N": [[12.394, 4.46, 7.452], [6.329, 0.159, 6.284], [10.072, 2.855, 7.455], [6.717, 10.183, 11.719], [2.437, 3.701, 1.408], [9.101, 7.426, 4.469], [2.462, 12.534, 6.809], [7.693, 0.273, 12.058], [1.722, 2.647, 6.53], [1.326, 3.014, 9.391]], "Si": [[11.035, 0.105, 1.171], [7.162, 6.13, 1.968], [4.621, 3.92, 3.21], [8.692, 0.304, 3.62], [8.056, 2.14, 2.236], [1.293, 3.36, 4.894], [6.088, 9.027, 0.299], [6.152, 10.368, 10.042], [7.849, 4.259, 3.219], [10.608, 1.645, 10.284], [4.017, 5.808, 12.101], [8.812, 2.797, 6.268], [1.579, 6.017, 11.436], [2.35, 4.445, 3.057], [9.296, 11.132, 1.594], [8.273, 1.015, 10.556], [0.5, 9.788, 12.186], [10.291, 6.445, 5.305], [12.058, 9.854, 3.436], [9.075, 11.39, 7.217], [9.911, 7.999, 11.088], [5.237, 2.329, 12.025], [10.381, 8.11, 8.822], [10.389, 9.083, 2.014], [2.615, 9.508, 11.098], [6.24, 4.358, 8.787], [8.081, 11.154, 12.222], [2.183, 1.294, 3.743], [8.057, 0.521, 5.929], [3.041, 1.607, 7.068], [4.079, 4.714, 9.568], [2.656, 11.175, 7.894], [1.956, 12.534, 1.833], [6.046, 11.006, 5.866], [3.585, 10.928, 2.212], [4.129, 3.923, 0.872], [6.532, 3.365, 6.686], [11.551, 8.077, 0.211], [9.808, 2.848, 0.792], [7.468, 6.345, 8.972], [3.626, 0.965, 10.908], [7.656, 9.57, 6.919], [10.739, 4.407, 8.025], [3.803, 9.265, 0.562], [9.789, 4.194, 4.555], [4.517, 1.625, 3.731], [0.1, 6.114, 0.844], [5.224, 1.534, 6.013], [5.42, 7.386, 3.071], [2.794, 10.069, 4.374], [12.085, 11.767, 4.848], [10.893, 3.976, 10.334], [0.697, 3.947, 10.766], [6.363, 8.42, 8.582], [9.633, 10.298, 10.592], [1.15, 3.066, 0.394], [9.393, 6.387, 7.591], [1.105, 8.364, 4.175], [2.892, 6.245, 8.11], [11.816, 3.851, 1.529], [5.792, 6.858, 5.323], [1.839, 12.099, 5.186], [11.058, 0.811, 3.475], [6.649, 1.026, 0.7], [11.185, 1.558, 7.996], [8.072, 11.616, 9.287], [8.937, 4.215, 11.614], [11.732, 3.099, 3.808], [4.559, 7.709, 7.161], [1.772, 7.649, 9.726], [6.287, 6.716, 12.402], [12.556, 8.404, 8.199], [3.97, 9.84, 6.366], [5.417, 12.453, 2.375], [1.602, 6.65, 2.612], [7.069, 3.052, 10.574], [12.533, 7.387, 6.011], [1.722, 0.934, 12.302], [3.034, 2.561, 9.284], [6.856, 11.173, 3.634], [1.033, 5.384, 6.507], [11.9, 10.957, 10.55], [3.579, 7.203, 1.557], [8.685, 7.753, 2.79], [12.062, 0.442, 11.619], [11.33, 11.922, 7.059], [0.556, 2.91, 7.83], [6.132, 4.642, 4.809], [8.218, 6.4, 11.188], [3.849, 11.29, 9.984], [6.854, 9.168, 2.509], [7.96, 7.606, 5.756], [0.315, 10.719, 8.401], [0.214, 11.071, 1.583]]}}, "run_times": ["melt and quenches on learned NEPs in LAMMPS, and an anneal on PET-MAD-S 1.6, 6 runs (97 to 104 atoms): 4,532 to 6,489 s each on 4 vCPUs (AMD EPYC, Intel Xeon).", "r²SCAN+rVV10 relaxation in VASP, 6 runs (97 to 104 atoms): 517 to 2,589 s each on 16 vCPUs (AMD EPYC).", "r²SCAN response to a field in VASP, with no result, 2 runs: 70 to 86 s each on 16 vCPUs (AMD EPYC, Intel Xeon).", "r²SCAN+rVV10 elastic constants in VASP, 6 runs (97 to 104 atoms): 830 to 1,962 s each on 16 vCPUs (AMD EPYC).", "HSE06 levels in VASP, 4 runs (98 to 104 atoms): 149 to 842 s each on 16 vCPUs (AMD EPYC, Intel Xeon).", "r²SCAN optical spectrum in VASP, 4 runs (98 to 104 atoms): 864 to 1,171 s each on 16 vCPUs (AMD EPYC, Intel Xeon).", "r²SCAN response to a field in VASP, 2 runs (98 to 103 atoms): 1,573 to 3,395 s each on 16 vCPUs (AMD EPYC, Intel Xeon).", "r²SCAN+rVV10 force constants in VASP, 2 runs (98 to 103 atoms): 938 to 1,057 s each on 16 vCPUs (AMD EPYC)."]}